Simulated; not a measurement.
{"formula": "LiNbBr6", "space_group": "R-3", "property": "electric field gradients and quadrupole couplings", "method": {"name": "r²SCAN+rVV10", "program": "dft", "known_error": "In our tests on 74 crystals, 83 quadrupole couplings of various elements lay typically 10% from the measured ones, and within 25% four times in five, though small ones can be far off."}, "notes": ["The gradients are for atoms at rest. Vzz is the tensor's principal value of largest size. A coupling is the size of eQVzz/h, for the isotope's tabulated quadrupole moment Q (Stone, IAEA, INDC(NDS)-0833, 2021).", "The remaining notes are on the crystal's structure and ground state.", "The gap of a halide in r²SCAN+rVV10 is typically 25 to 35% too narrow, by our tests."], "structure": {"cell": {"a": 6.512, "c": 17.845}, "sites": [["Li", "3a", 0, 0, 0], ["Nb", "3b", 0, 0, 0.5], ["Br", "18f", -0.0051, 0.3155, 0.581]], "relaxed_in": "r²SCAN+rVV10", "starting_structure": "a calculated one from the Alexandria database"}, "values": {"sites": {"Li": {"Vzz_1e21_V_per_m2": -0.012, "asymmetry": 0.0, "isotope": "7Li", "quadrupole_coupling_size_MHz": 0.012, "highest_NQR_line_MHz": 0.006}, "Nb": {"Vzz_1e21_V_per_m2": -0.26, "asymmetry": 0.0, "isotope": "93Nb", "quadrupole_coupling_size_MHz": 2.02, "highest_NQR_line_MHz": 0.336}, "Br": {"Vzz_1e21_V_per_m2": 19.0, "asymmetry": 0.07, "Vzz_axis": "towards a neighbouring Nb", "isotope": "79Br", "quadrupole_coupling_size_MHz": 142, "highest_NQR_line_MHz": 71.0}}}, "ground_state": {"method": "r²SCAN+rVV10", "program": "dft", "energy_above_hull_meV_per_atom": 35, "magnetic_order": "none"}, "notes_on_the_results": {"notes": ["Among the atoms of Br, Vzz lies along 3 different directions.", "By Löwdin's projections, Br's p orbital along the axis of Vzz holds 1.67 electrons, and the two across it 1.82 each on average. These counts move charge from anions to cations, so they compare only between sites with like neighbours, and to about 0.03 electron. In our tests an imbalance of under 0.2 electron followed the gradient poorly."]}, "run_times": {"this_property": ["r²SCAN+rVV10 single point with electric field gradients (8 atoms, 6×6×6 k-mesh): 24 s on 4 vCPUs (Intel Xeon).", "r²SCAN+rVV10 single point (8 atoms, 6×6×6 k-mesh): 29 s on 4 vCPUs (Intel Xeon).", "Together these used 3.5 vCPU-minutes."]}}